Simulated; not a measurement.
{"formula": "Tl2TiSb2Se6", "space_group": "C2/m", "property": "electric field gradients and quadrupole couplings", "method": {"name": "r²SCAN+rVV10", "program": "dft", "known_error": "In our tests on 74 crystals, 83 quadrupole couplings of various elements lay typically 10% from the measured ones, and within 25% four times in five, though small ones can be far off."}, "notes": ["The gradients are for atoms at rest. Vzz is the tensor's principal value of largest size. A coupling is the size of eQVzz/h, for the isotope's tabulated quadrupole moment Q (Stone, IAEA, INDC(NDS)-0833, 2021). A site's number counts its element's sites in the structure's order.", "Spin–orbit coupling is left out, which can move the gradients at and beside Tl and Sb. In our tests it moved some heavy elements' by next to nothing, and Bi's in Bi₂Se₃ by over half.", "We haven't compared a gradient at Tl with measurement, so the known error doesn't cover it.", "The remaining notes are on the crystal's structure and ground state.", "Without spin–orbit coupling, a narrow gap in r²SCAN+rVV10 of a compound of Sb, Te, Hg or Tl can be too wide as well as too narrow."], "caution": "Some of these results are doubtful; see the notes after them.", "structure": {"cell": {"a": 6.909, "b": 11.94, "c": 7.91, "beta": 107.87}, "sites": [["Tl", "4g", 0, 0.1717, 0], ["Ti", "2c", 0, 0, 0.5], ["Sb", "4h", 0, 0.3309, 0.5], ["Se", "4i", 0.237, 0, 0.2993], ["Se", "8j", 0.2251, 0.1521, 0.7005]], "relaxed_in": "r²SCAN+rVV10", "starting_structure": "a calculated one from the Alexandria database"}, "values": {"sites": {"Tl": {"Vzz_1e21_V_per_m2": -7.95, "asymmetry": 0.19}, "Ti": {"Vzz_1e21_V_per_m2": 0.57, "asymmetry": 0.97, "isotope": "49Ti", "quadrupole_coupling_size_MHz": 3.41, "highest_NQR_line_MHz": 0.657}, "Sb": {"Vzz_1e21_V_per_m2": -0.94, "asymmetry": 0.67, "Vzz_axis": "at 52° to its shortest bond (to Se)", "isotope": "121Sb", "quadrupole_coupling_size_MHz": 12.4, "highest_NQR_line_MHz": 3.46}, "Se1": {"Vzz_1e21_V_per_m2": -14.6, "asymmetry": 0.14}, "Se2": {"Vzz_1e21_V_per_m2": -12.5, "asymmetry": 0.22}}}, "ground_state": {"method": "r²SCAN+rVV10", "program": "dft", "energy_above_hull_meV_per_atom": 16, "magnetic_order": "none"}, "notes_on_the_results": {"notes": ["By Löwdin's projections, Sb's p orbital along the axis of Vzz holds 0.81 electrons, and the two across it 0.80 each on average. These counts move charge from anions to cations, so they compare only between sites with like neighbours, and to about 0.03 electron. In our tests an imbalance of under 0.2 electron followed the gradient poorly.", "Where the asymmetry is near 1, Vzz's sign and axis say little."]}, "run_times": {"this_property": ["r²SCAN+rVV10 single point with electric field gradients (11 atoms, 160 k-points): 11 s on 16 vCPUs (AMD EPYC).", "r²SCAN+rVV10 single point (11 atoms, 160 k-points): 13 s on 16 vCPUs (AMD EPYC).", "Together these used 6.4 vCPU-minutes."]}}